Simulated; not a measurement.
{"formula": "Mg2CdS3", "space_group": "Fdd2", "property": "point defect", "of": {"defect": "Li on Cd's site"}, "method": {"name": "HSE06 supercell at one k-point, with the atoms held where r²SCAN left them after a search in PBEsol, and corrected for its size", "program": "VASP 6.6.1, with our DFT code for the band gap and the permittivities, and pydefect 0.10.1 for the correction", "known_error": "Only two deep acceptors' levels were checked, which were 0.06 and 0.13 eV deeper than measured; it binds localised holes less deeply than our study in r²SCAN, by up to 2 eV in the widest gaps."}, "notes": ["Charges from +3 to −1 were calculated, in a supercell of 72 atoms whose images lie 11.5 Å apart. There, at one mean-value k-point, away from Γ, VASP relaxed 15 defect structures with PBEsol, and then, with r²SCAN, the best at each charge that the defect held. A relaxation stops, often at its first step in the second functional, once it is predicted to gain under 4 meV more in the first or 8 meV in the second, and that gain is counted. One that runs out of steps may have up to 50 meV left. The size correction (after Kumagai and Oba) uses a static permittivity of 7.0 to 7.1 by axis.", "This Li has no valence electron left to give once the defect's charge is −1, so at +1 the further holes are on the host's atoms. Only the nearest neighbours are listed, so longer bonds may be left out.", "The remaining notes are on the crystal's structure and ground state.", "The gap in r²SCAN is typically 20 to 30% too narrow, by our tests."], "caution": "Some of these results are doubtful; see the notes after them.", "values": {"host_band_gap_eV": 3.57, "stable_charges": null, "transition_levels": [{"charges": "+1/-1", "above_valence_band_eV": null, "below_conduction_band_eV": null}]}, "structure": {"cell": {"a": 8.102, "b": 24.308, "c": 11.464}, "sites": [["Mg", "8a", 0, 0, 0], ["Mg", "8a", 0, 0, 0.4994], ["Mg", "16b", 0.0008, 0.166, 0.4989], ["Cd", "16b", 0.0007, 0.3319, 0.4992], ["S", "16b", 0.0003, 0.2464, 0.3703], ["S", "16b", 0.0077, 0.0814, 0.8751], ["S", "16b", 0.0073, 0.4171, 0.8775]], "relaxed_in": "r²SCAN", "starting_structure": "a calculated one from the Alexandria database"}, "ground_state": {"method": "r²SCAN", "program": "our DFT code", "energy_above_hull_meV_per_atom": 21, "magnetic_order": "none"}, "notes_on_the_results": {"notes": ["VASP then ran HSE06 on three of the defect's structures and on the perfect cell, with the atoms held. Those are the states that were stable in r²SCAN or might become so, and the hybrid hasn't tested any other charge. The valence-band top is the perfect cell's highest level, moved by r²SCAN's step from its k-point to the true top, and the gap of 3.6 eV is HSE06's by our DFT code.", "As the Fermi level rises through the gap, the defect's charge seems to go from +1 to −1. (+1/−1) isn't settled: at a charge of 0, the study in r²SCAN, with self-interaction taken out, traps its hole, and the hybrid binds it less than that study does, and by under 0.6 eV if at all, on a structure from that study. Whatever that state's energy, the charges +1 and −1 cross 0.85 eV above the valence-band top and 2.73 eV below the conduction-band bottom, so the acceptor level is at least that deep. The charge of +1 may not be stable at all, since the state at a charge of 0 may lie lower.", "Counting from the valence-band top, the study from r²SCAN's energies, in the same gap, has (+1/0) unsettled at 0.41 eV; (0/−1) at 1.04 eV. That study's energy at a charge of 0 isn't plain r²SCAN's, whose self-interaction tends to spread a carrier. The trapped hole's energy is taken from its orbital, as calculated in the same structure without that carrier.", "At a charge of −1, it has 4 S at 2.47 Å, where Cd had 4 S at 2.55 Å. At a charge of +1, it has 4 S at 2.34 to 2.47 Å, where Cd had 4 S at 2.55 Å, and lies 0.4 Å off the site, and 2 S atoms have moved 1.0 to 1.1 Å off their sites, and two S have formed a bond of 2.12 Å.", "With self-interaction taken out, the study in r²SCAN traps a hole 1.04 eV from the valence-band top, at a charge of 0. Methods can differ by half an eV or more on such a carrier, even on one structure.", "These further numbers aren't settled. A state at a charge of 0 isn't counted, since a carrier is bound less than in r²SCAN with its self-interaction taken out. If it is counted, then by HSE06's own states, at +1, 0 and −1, the metastable (0/−1) lies 0.47 eV above the valence-band top.", "HSE06 often makes so wide a gap too narrow, by a few tenths of an eV or, in the widest, by over 2 eV, so levels may lie further from one edge or both than is given, and one just inside the true gap may be missed."]}, "run_times": {"this_property": ["Our DFT code, r²SCAN single point (24 atoms, 25 k-points): 18 s on 4 vCPUs (Intel Xeon 6975P-C).", "Our DFT code, HSE06 single point (24 atoms, 15 k-points): 1.9 min on 16 vCPUs (Intel Xeon).", "Our DFT code, r²SCAN single point with band energies (24 atoms, 32 k-points, bands at 4 k-points): 29 s on 4 vCPUs (Intel Xeon 6975P-C).", "Our DFT code, r²SCAN DFPT Γ-point phonons, permittivity and Born charges with their ground state (24 atoms, 25 k-points, further k-points of its own for the field's response): 98 s on 16 vCPUs (AMD EPYC).", "pydefect, finite-size charge corrections, 21 runs: 2 to 3 s each on 4 vCPUs (AMD EPYC), summing to 51 s.", "Its runs, timed or not, include those on the perfect crystal, and the semilocal search for the defect's structures."]}}